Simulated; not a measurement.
{"formula": "Li2GeSeS2", "space_group": "Cmc2_1", "property": "orbital make-up of the electronic states", "method": {"name": "r²SCAN, with Löwdin's projections of the states", "program": "our DFT code", "known_error": "In our tests on 61 crystals, our DFT code and VASP agreed within 0.05 eV on a centre and 1 point on a share nine times in ten, but another choice of orbitals often changes a share by 10 to 60% of itself, and typically moves a centre by 0.1 eV, or by 0.3 for an early metal's d and 0.7 for a metal's p."}, "notes": ["Our DFT code projects the states on free atoms' orbitals, made orthogonal by Löwdin's method, and our own script averages over energy, so counts and shares are approximate.", "A shell's centre is the mean energy of the middle 80% of its filled states, over all its element's atoms, and its marks are the means around their 10% and 90% points. Its count includes its share of the bonds, so a formally empty shell has one too.", "Energies are from the valence-band top, and states are counted down to −17 eV. A shell may have gaps between its marks, so its centre is a mean and needn't be a level. Weight in a distant band can pull a mark far out, and the centre too.", "The shares of the highest filled and the lowest empty state are means over any states that are degenerate with them. Those within 0.3 eV can differ, since a flatter band nearby can outweigh that state.", "The rest of the states lies in shells that aren't named, such as most elements' outer s, or in no orbital, as between the atoms. Most metals' empty p shells aren't projected on, so their neighbours' counts and shares take in part of that weight.", "These states are calculated without spin–orbit coupling, which would split Se 4p.", "The remaining notes are on the crystal's structure and ground state.", "The gap in r²SCAN is typically 20 to 30% too narrow, by our tests."], "structure": {"cell": {"a": 11.779, "b": 6.89, "c": 6.373}, "sites": [["Li", "8b", 0.1749, 0.147, 0], ["Ge", "4a", 0, 0.3264, 0.4666], ["Se", "4a", 0, 0.3407, 0.8505], ["S", "8b", 0.1569, 0.1846, 0.3755]], "relaxed_in": "r²SCAN", "starting_structure": "a calculated one, made by putting other elements into a structure from the Materials Project or the Crystallography Open Database and relaxing it with the learned potential PET-OMat"}, "values": {"filled_shells": {"Ge 4s": {"electrons_per_atom": 1.2, "centre_eV": -9.33, "lower_mark_eV": -13.6, "upper_mark_eV": -6.3}, "Ge 4p": {"electrons_per_atom": 2.2, "centre_eV": null, "lower_mark_eV": null, "upper_mark_eV": -2.3}, "Se 4p": {"electrons_per_atom": 4.6, "centre_eV": -1.97, "lower_mark_eV": -5.0, "upper_mark_eV": -0.4}, "S 3p": {"electrons_per_atom": 4.9, "centre_eV": -1.46, "lower_mark_eV": -3.9, "upper_mark_eV": -0.3}}, "shares_within_0.3_eV_of_the_valence_band_top_percent": {"S 3p": 72, "Se 4p": 26, "the rest": 2}, "shares_within_0.3_eV_of_the_conduction_band_bottom_percent": {"Ge 4s": 27, "S 3p": 25, "Se 4p": 24, "Ge 4p": 10, "the rest": 13}, "shares_of_the_highest_filled_state_percent": {"S 3p": 74, "Se 4p": 24, "the rest": 2}, "shares_of_the_lowest_empty_state_percent": {"Ge 4s": 26, "S 3p": 25, "Se 4p": 22, "Ge 4p": 10, "the rest": 16}}, "ground_state": {"method": "r²SCAN", "program": "our DFT code", "energy_above_hull_meV_per_atom": 0, "magnetic_order": "none"}, "notes_on_the_results": {"notes": ["Part of Ge 4p lies far down, among the s bands, which pull its lower mark down to −12.0 eV, and can pull its centre too, which comes out at −5.33 eV, so neither is given as a value."]}, "run_times": {"this_property": ["Our DFT code, r²SCAN single point with density of states (12 atoms, 100 k-points, 900-point k-mesh for the density of states): 29 s on 16 vCPUs (Intel Xeon)."]}}